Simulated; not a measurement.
{"formula": "Ba3AgSbO6", "space_group": "R-3c", "property": "refractive index and optical absorption", "method": {"name": "r²SCAN by independent particles, moved to HSE06's gap, without excitons, local fields, phonons or spin–orbit coupling", "program": "dft", "known_error": "In our tests on 54 crystals with direct gaps over 1.2 eV, it missed the refractive index measured below the gap by 3% on average, while Abbe numbers were about a quarter too high, and absorption near the edge was often only half the measured."}, "notes": ["If p, d or f levels of Sb form a band edge, spin–orbit coupling mixes them, which can brighten a weak or forbidden transition, though not one that parity forbids, and can shrink the spread between polarisations.", "The onsets share the error of HSE06's gap. In our tests on 80 compounds of Cu or Ag, HSE06 missed the measured gap by 0.35 eV on average, and was usually too narrow.", "The remaining notes are on the crystal's structure and ground state.", "r²SCAN puts Cu's and Ag's filled d levels too high, so such a compound's gap is typically 0.8 to 1.5 eV too narrow, and can close."], "structure": {"cell": {"a": 10.209, "c": 12.312}, "sites": [["Ag", "6a", 0, 0, 0.25], ["Ba", "18e", 0.3474, 0, 0.25], ["Sb", "6b", 0, 0, 0], ["O", "36f", 0.0161, 0.1686, 0.4051]], "relaxed_in": "r²SCAN", "starting_structure": "a guess, made by putting other elements into another crystal's structure, and relaxing or resizing it with learned potentials"}, "values": {"refractive_index_at_long_wavelengths": 1.96, "electronic_permittivity": 3.84, "refractive_index_at_589_nm": 2.0, "refractive_index_at_589_nm_by_polarisation": {"across c": 1.98, "along c": 2.03}, "birefringence_at_long_wavelengths": 0.041, "birefringence_at_589_nm": 0.048, "abbe_number": 34, "onset_of_direct_absorption_at_1_per_μm_eV": 4.53, "onset_above_band_gap_eV": 0.97, "onset_of_direct_absorption_at_10_per_μm_eV": 5.09, "direct_absorption_at_589_nm_per_μm": 0, "efficiency_of_an_ideal_solar_cell_0.5_μm_thick_by_direct_absorption_percent": 0.0}, "ground_state": {"method": "r²SCAN", "program": "dft", "energy_above_hull_meV_per_atom": 0, "magnetic_order": "none"}, "notes_on_the_results": {"notes": ["Every transition is moved up by 1.06 eV, which makes the least direct gap 3.94 eV, as in HSE06. The band gap in HSE06 is 3.56 eV, and without phonons nothing is absorbed between the two.", "The transition across r²SCAN's least direct gap, at Γ, is weak: its Kane energy 2|p|²/m is 0.01 eV, as a mean over polarisations (0.02 across c and 0.00 along c). That is summed over the 4 transitions within about 0.03 eV of the lowest. The first transition at that point whose mean Kane energy is 1 eV or more lies 0.62 eV higher.", "Direct absorption that is under 1 per μm, but can still matter in a thick piece, begins at the least direct gap of 3.94 eV.", "Some polarisation reaches 1 per μm at 4.21 eV, and at 4.56 eV all of them do, a spread of 0.35 eV. By axis, it is first reached at 4.56 eV across c and 4.21 eV along c.", "Up to 11 eV, the mean ε₂, smoothed, has peaks of 4.4 at 7.2 eV, 3.7 at 8.1 eV and 5.0 at 9.7 eV."]}, "run_times": {"this_property": ["HSE06 single point (22 atoms, 32 k-points): 25 s on 16 vCPUs (AMD EPYC).", "r²SCAN single point with independent-particle optics, 2 runs (22 atoms, 54 k-points): 28 s (1 k-point for the optics, 68 empty bands) and 25 min (105 empty bands) on 4 vCPUs (AMD EPYC).", "Together these used 1.8 vCPU-hours."]}}